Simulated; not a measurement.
{"formula": "C6H4Cl2N2Ni", "space_group": "Pnma", "property": "lattice thermal conductivity", "of": {"temperature_K": 300}, "method": {"name": "the phonons' Boltzmann equation by relaxation times, with three-phonon and isotope scattering but none by spins, and wave-like tunnelling between branches, on forces from r²SCAN+rVV10", "program": "The DFT code and phono3py 4.13, with our own scripts for the force constants", "known_error": "In our tests near 300 K, some in PBEsol, crystals that were too anharmonic for this method or had imaginary modes came out at 0.3 to 4 times the measured value."}, "notes": ["The forces are those of the antiferromagnetic state that was calculated, at 0 K. Heat that the spins carry is left out, and so is their scattering of phonons. That scattering would lower the lattice's part, above all where the spins are disordered. In our test at 300 K, MnF₂, MnO and MnTe, and NiO and Fe₂O₃ with a U, came out at 0.7 to 1.4 times their measured conductivities, but Cr₂O₃ at 3.4 times.", "Hydrogen's zero-point motion is large, and its effect on the force constants is left out. An element's sites are numbered in the order in which the structure lists them.", "Wavevectors q are in the reciprocal axes of the conventional cell.", "The remaining notes are on the crystal's structure and ground state.", "Another structure of this formula may hold other molecules, as an isomer does, and then isn't a form of the same compound.", "Without a U, the gap in r²SCAN+rVV10 of a compound with moments on an open d shell can be several times too narrow.", "r²SCAN+rVV10 can choose the wrong magnetic order, or give one to a crystal that really has none."], "caution": "Some of these results are doubtful; see the notes after them.", "values": {"conductivity_W_per_m_K": null}, "structure": {"cell": {"a": 15.461, "b": 3.511, "c": 14.072}, "sites": [["Ni", "4c", 0.0092, 0.25, 0.1108], ["C", "4c", 0.0753, 0.25, 0.3078], ["C", "4c", 0.1103, 0.25, 0.4772], ["C", "4c", 0.1371, 0.25, 0.3804], ["C", "4c", 0.183, 0.25, 0.1941], ["C", "4c", 0.225, 0.25, 0.3569], ["C", "4c", 0.2477, 0.25, 0.2618], ["N", "4c", 0.0899, 0.25, 0.5563], ["N", "4c", 0.0986, 0.25, 0.2165], ["H", "4c", 0.0067, 0.25, 0.3237], ["H", "4c", 0.1982, 0.25, 0.119], ["H", "4c", 0.2743, 0.25, 0.4117], ["H", "4c", 0.3147, 0.25, 0.24], ["Cl", "4c", 0.07, 0.25, 0.8188], ["Cl", "4c", 0.4127, 0.25, 0.5261]], "relaxed_in": "r²SCAN+rVV10", "starting_structure": "a measured one from the Crystallography Open Database"}, "ground_state": {"method": "r²SCAN+rVV10", "program": "dft", "energy_above_hull_meV_per_atom": 256, "magnetic_order": "antiferromagnetic", "kind_of_order_is_decided_in_this_method": false}, "notes_on_the_results": {"notes": ["The conductivity isn't settled, since the fitted force constants give imaginary phonons, among them one of 19i cm⁻¹ at Γ, moving the atoms mostly along b, with 45% of its kinetic energy on N (45% on N1) and 37% on C (19% on C2), so the crystal may be unstable at 0 K in this method, though the error from the fit or the k-points can be as large in a soft mode.", "With the imaginary modes simply left out, phono3py gives 40 W/(m K) at 300 K, as a mean over directions, with principal values from 0.40 to 63. That is by relaxation times and tunnelling, and without four-phonon scattering. It may be far off, and counts as no value. In our test in DFT, five real crystals with modes of up to 110i cm⁻¹ came out at 0.3 to 1.9 times their measured conductivities.", "Its harmonic spectrum, by frozen waves, leaves it unsettled whether any mode is imaginary. The lowest came out at 20i cm⁻¹ at q = (1/3, 0, 0).", "The remaining notes are on the crystal's structure and ground state.", "Another structure of this formula, in space group Amm2, lies 7 meV per atom below the crystal.", "The magnetic order is undecided, since the lowest states are too close to rank with confidence."]}, "run_times": {"this_property": ["Drawing of randomly displaced supercells: 5 s on 4 vCPUs (AMD EPYC).", "r²SCAN+rVV10 single point, 40 runs (spin-polarised): from 17 s (240 atoms, 1 k-point) to 99 s (180 atoms, 2×2×2 k-mesh) on 16 vCPUs, summing to 27 min.", "PBEsol+U single point (60 atoms, 20 k-points, spin-polarised): 23 s on 16 vCPUs (Intel Xeon).", "PBEsol+U relaxation, 2 runs (60 atoms, spin-polarised): 51 s (56 k-points, 2 steps) and 54 s (20 k-points, 12 steps) on 16 vCPUs.", "PBEsol+U single point with band energies, 4 runs (60 atoms, 56 k-points, spin-polarised): from 28 s (bands at 9 k-points) to 46 s (bands at 30 k-points) on 16 vCPUs (AMD EPYC), summing to 2.3 min.", "PBEsol+U DFPT permittivity and Born charges with their ground state (60 atoms, 24 k-points, further k-points of its own for the field's response, spin-polarised): 4.7 min on 16 vCPUs (Intel Xeon).", "phono3py, harmonic phonons, after a fit of force constants to given forces (60 atoms, 63 q-points): 5.5 min on 16 vCPUs (Intel Xeon).", "phono3py, phonon Boltzmann transport by relaxation times with three-phonon scattering, after a fit of force constants to given forces (60 atoms, 63 q-points): 9.2 min on 16 vCPUs (Intel Xeon).", "Together these used 13 vCPU-hours."]}}